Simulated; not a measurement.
{"material": "amorphous C₇₅H₂₅ at 2.099 g/cm³", "nominal_atomic_percent": {"C": 75.0, "H": 25.0}, "how_its_cells_were_made": "Learned potentials (NEPs) cooled 6 melts of about 120 atoms (starting temperature 4000 K) at 35 K/ps, at the stated density. Of several coolings of each, the amorphous one of lowest energy was annealed by the learned potential PET-MAD. The amorphous ones were 2 from NEP89. VASP, in r²SCAN+rVV10 without spin, then relaxed each glass's atoms at 0 K. Springs hindered gas molecules from forming while it was hot. The density is an input. So fast a quench leaves far more dangling bonds than a real film has, and the composition may really crystallise or unmix.", "cell": "Number 1 of 2. One cell's values scatter about the glass's.", "atoms_in_the_cell": {"C": 90, "H": 30}, "structure": {"method": "A learned potential's quench, last relaxed in r²SCAN+rVV10 by our DFT code.", "cubic_cell_side_angstrom": 9.58, "positions_angstrom": {"C": [[6.06, 5.1, 9.21], [1.84, 4.68, 3.47], [9.17, 5.12, 2.59], [7.07, 2.69, 3.72], [9.24, 9.4, 8.0], [7.19, 1.21, 3.53], [0.65, 9.4, 6.85], [6.98, 7.77, 5.81], [8.14, 3.4, 4.18], [7.06, 8.91, 9.43], [6.85, 8.56, 4.7], [8.57, 7.5, 1.19], [5.04, 5.95, 3.25], [6.22, 5.86, 7.96], [8.36, 4.8, 3.88], [9.17, 7.9, 8.39], [6.83, 5.42, 6.73], [6.12, 0.24, 7.06], [1.02, 6.7, 4.2], [7.92, 3.74, 0.76], [2.09, 9.16, 7.33], [3.42, 3.5, 7.04], [3.03, 4.09, 5.83], [9.22, 1.31, 4.91], [0.45, 7.99, 6.29], [5.56, 5.75, 0.79], [7.79, 5.93, 4.42], [2.16, 5.18, 5.81], [7.72, 6.85, 3.32], [8.38, 6.38, 2.11], [2.17, 8.8, 2.32], [7.56, 8.38, 1.11], [2.71, 3.72, 8.23], [9.08, 1.84, 9.42], [0.77, 4.42, 9.53], [8.72, 1.0, 3.43], [6.3, 0.58, 9.49], [7.17, 6.31, 5.7], [6.17, 1.35, 1.11], [2.95, 9.09, 3.39], [1.09, 1.48, 1.92], [5.25, 2.23, 5.86], [1.01, 4.74, 2.38], [6.38, 0.38, 4.62], [5.16, 8.1, 1.9], [7.1, 8.04, 3.42], [3.65, 3.66, 4.65], [3.65, 3.72, 2.21], [2.68, 8.26, 8.36], [2.17, 0.76, 5.35], [3.73, 7.94, 3.87], [9.28, 2.81, 4.93], [6.77, 8.38, 7.14], [7.91, 8.68, 8.15], [8.33, 4.99, 1.42], [4.89, 2.02, 8.23], [9.52, 0.55, 9.24], [6.62, 3.7, 9.57], [9.25, 1.82, 2.21], [8.92, 4.74, 0.09], [6.07, 7.31, 8.01], [1.59, 5.53, 4.59], [1.54, 4.37, 1.14], [4.62, 7.36, 3.06], [0.83, 0.76, 5.64], [6.61, 8.72, 2.2], [0.59, 7.86, 4.87], [4.54, 2.67, 9.42], [5.34, 5.15, 2.01], [0.02, 7.14, 7.22], [8.68, 2.44, 1.08], [6.0, 1.01, 5.9], [3.41, 3.46, 9.42], [3.01, 0.83, 4.11], [1.36, 4.15, 8.32], [5.79, 0.93, 8.26], [4.91, 2.98, 4.64], [4.5, 2.59, 7.02], [2.88, 3.91, 1.07], [5.17, 7.22, 0.68], [6.58, 0.69, 2.25], [1.27, 0.05, 1.64], [5.15, 3.61, 2.17], [2.89, 0.1, 6.4], [0.11, 7.76, 0.23], [3.05, 3.98, 3.43], [5.97, 7.86, 9.23], [0.51, 9.2, 0.58], [5.7, 3.13, 3.51], [5.62, 2.79, 0.88]], "H": [[4.25, 5.49, 3.82], [0.9, 7.02, 0.31], [3.95, 9.51, 6.37], [8.74, 2.33, 8.51], [2.0, 5.77, 6.69], [6.81, 3.13, 8.66], [2.68, 8.71, 9.35], [1.25, 8.64, 4.49], [3.46, 7.49, 4.82], [5.43, 0.26, 4.08], [8.94, 9.55, 3.16], [0.66, 3.14, 4.52], [0.76, 4.18, 7.43], [9.24, 3.2, 5.95], [3.71, 8.08, 8.06], [4.02, 0.92, 4.48], [9.39, 6.09, 7.06], [1.45, 2.05, 1.06], [8.47, 5.27, 8.84], [7.03, 4.37, 6.57], [8.38, 1.01, 5.54], [5.88, 5.85, 3.94], [1.63, 1.85, 2.77], [2.18, 7.29, 8.41], [0.94, 6.83, 3.13], [9.23, 8.19, 4.41], [4.13, 7.18, 0.33], [4.53, 8.96, 1.66], [2.26, 7.78, 1.93], [2.9, 1.66, 3.45]]}}, "density": {"method": "It's an input.", "g_per_cm3": 2.1}, "pressure": {"method": "The static pressure at that density, in r²SCAN+rVV10 by our DFT code.", "known_error": "It was within 1.5 GPa of VASP's in 19 films. It depends on the quench, and isn't a prediction of a deposited film's stress.", "gpa": 6.3}, "thermal_conductivity": {"method": "Calculated by the harmonic theory of Allen and Feldman, in r²SCAN+rVV10 without spin, by our plane-wave PAW DFT code. That relaxed the cell's atoms again at its volume, to 0.003 eV/Å, and found its force constants by perturbation theory, at 500 eV and the k-point (¼, ¼, ¼). They were interpolated to 4×4×4 wavevectors. The long-ranged forces of the Born charges are left out in this cell, where the filled and empty levels at that k-point, which may be a defect's, lie within 0.5 eV, and the levels there are smeared by 0.05 eV. A mode's diffusivity sums its couplings to the others by the heat flux, and we gave that sum's delta function a Gaussian's standard deviation of 2.7 meV, which is four spacings of the lower half of the modes. The modes have Bose–Einstein statistics, and the structure is frozen at every temperature. Anharmonicity, the long free paths of sound waves, any electrons' heat and a film's interfaces are left out.", "known_error": "It failed its check, and can read far too low. For 17 films of silicon nitride, silicon and carbon at room temperature, it gave a median 0.7 of the measured value, and 0.4 to 1.0 for eight in ten. It told them apart no better than one constant does. Hydrogenated silicon came out at a third of the measured value, and a bulk diamond-like carbon at under a tenth. Three carbon films read 0.8 to 1.5 at room temperature, and 0.4 to 0.9 at 100 K.", "cautions": ["Some of these results are doubtful; see the notes after them."], "at_300_k_w_per_m_k": 1.44, "along_x_y_and_z_at_300_k_w_per_m_k": [1.09, 1.18, 2.05], "by_temperature_w_per_m_k": {"100 K": 0.392, "150 K": 0.687, "200 K": 0.971, "250 K": 1.22, "300 K": 1.44, "400 K": 1.77, "500 K": 2.0, "600 K": 2.15}, "notes_on_the_results": {"cautions": ["In this cell, halving or doubling the Gaussian changes the value at 100 K by 13%."]}}, "notes_on_the_results": {"remarks": ["4 of the 6 melts ended with crystallites or stacked layers, and are left out."]}, "run_times": ["r²SCAN+rVV10 relaxation, perturbation theory and Allen–Feldman sums in our DFT code (120 atoms): 379 s on 16 vCPUs (AMD EPYC)."]}